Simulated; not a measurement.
{"step": "CH3CH2C(C)(O)CHCC* → CH3CH2C(C)O* + CHCC*", "face": "Ru(10-15)", "about": "Part of a network of reactions for the thermal atomic layer deposition of Ru on itself. The slab was cut from the crystal at rev-vdW-DF2's lattice (a = 2.711, c = 4.276 Å), and is 7.2 Å thick, with its lowest 50% of atoms held. It has narrow (0001) terraces, between steps of both close-packed sorts. In rev-vdW-DF2's tests of this slab with Cl, CO and an adatom, a finer k-mesh than the energies' moved an energy of adsorption by up to 0.01 eV (0.6%), a wider cell (where the site was the same) by 0.01 eV (0.6%), and more held layers by 0.13 eV (7.0%), where the percentages are of those energies' mean size.", "method": "Plane-wave PAW DFT in our DFT code. rev-vdW-DF2 made the structures and vibrations, from starts that learned potentials proposed, and r²SCAN+rVV10, optB88-vdW and RPBE are single points on those structures. optB88-vdW is close kin to rev-vdW-DF2, so their agreement shows little, and RPBE has no dispersion, so it binds large fragments too weakly. A star marks what is adsorbed. Each fragment is alone in its cell on a clean face, where a film that grows is crowded and rough. Energies are electronic, with no zero-point energy unless they say so. The slab is Ru80, with its lowest 40 atoms held, in a cell of 1.35 nm² by 25 Å, with a dipole correction. Its k-mesh is 2×2 shifted for structures and 3×3 for energies, which are extrapolated from a Gaussian smearing of 0.2 eV. Each energy had a search for lower electronic states. rev-vdW-DF2's also tested for a magnet, and the other methods have spin only where it found one. Wavenumbers are with the slab held still, so by the reduced mass the stretch of a bond to one of its atoms is too low, by up to about half where that atom is much the lighter. Reactants and products are each at their lowest found, and apart, from runs that aren't among those timed here. Atoms count as bonded within 1.22 times the sum of their covalent radii plus 0.1 Å, and hollows of different stacking aren't told apart.", "search": "The learned potential PET-MAD began 18 scans and 40 guesses with the bonds half made, and refined the lowest, which it also tried at 24 other places. Another learned potential climbed from 32 copies of the lowest tops. DFT tried 1 of the lowest paths, and a lower one may exist. Moves between sites and conformers are taken to be faster than the step. One calculator jumped between all these structures, which is the likely cause of any warning on its trajectory's energy.", "known_errors": ["Against 15 barriers of small molecules on Ru, Rh, Ir and NiAl, derived from measurements (three are those of functionals that match molecular beams, one of them RPBE), the mean absolute error was 0.41 eV (46% of the mean size) in rev-vdW-DF2, 0.50 (55%) in r²SCAN+rVV10, 0.35 (39%) in optB88-vdW and 0.16 (18%) in RPBE. On average rev-vdW-DF2 put the 7 from the gas 0.56 eV (77%) too low, the 5 splittings on the surface 0.29 eV (31%) too low and the 3 recombinations 0.28 eV (22%) too high. In rev-vdW-DF2, 29 differences between them of over 0.2 eV (0.87 on average) were 58% off, and 86% had the right sign. So rev-vdW-DF2 missed our pass mark (0.2 eV and 25%, with differences under 50% off and 85% right in sign). RPBE met it. Trends between faces are barely tested. No measured case had a halogen, a precursor or a large ligand, or was on Mo or a silicide.", "A random 162 steps were searched again on PET-MAD alone, about three times as hard and from another seed. In rev-vdW-DF2 its top was over 0.1 eV lower (about 14% of a typical barrier) in 24, and that much higher in 11. Only 10 of the lower ones were converged saddles that lead to the products, and those were at most 0.5 eV lower.", "As a test of the program alone, VASP made r²SCAN+rVV10 single points on the same structures for 1099 steps of smaller fragments without spin. Its barriers differed from our DFT code's by a mean 0.004 eV (0.6% of their mean size), and by at most 0.03."], "outcome": "The top is a saddle that was converged on DFT's forces, with a negative curvature along its mode. DFT relaxations from its two sides gave the structures before and after it. Those could stop at 0.05 eV/Å, so either may be a shelf and no true minimum.", "top_above_the_reactants_eV": {"rev-vdW-DF2": 0.9, "r²SCAN+rVV10": 0.95, "optB88-vdW": 0.87, "RPBE": 0.88, "range": "0.08 eV, 9% of their mean size (0.08 eV without RPBE)"}, "reaction_energy_eV": {"rev-vdW-DF2": -0.47, "r²SCAN+rVV10": -0.64, "optB88-vdW": -0.46, "RPBE": -0.51, "range": "0.18 eV, 35% of their mean size (0.18 eV without RPBE)", "signs": "agree"}, "rates": {"about": "By transition-state theory, at kT/h over the highest in free energy of the top and the two sides, with no tunnelling, diffusion or count of equivalent paths. Where two fragments meet, a constant is per site, and is to be multiplied by both coverages. The adsorbate's atoms vibrate harmonically on a rigid slab, with imaginary modes and those under 50 cm⁻¹ raised to that, which understates the entropy of what is loosely bound.", "°C": [200, 300, 400], "forward": {"rev-vdW-DF2_zero_point_change_to_the_top_eV": -0.09, "rev-vdW-DF2_prefactor_over_the_top_at_300_°C_per_s": "2.3e+13", "log10_rate_constant_per_s": {"rev-vdW-DF2": [4.6, 6.2, 7.3], "r²SCAN+rVV10": [4.1, 5.8, 7.0], "optB88-vdW": [5.0, 6.5, 7.6], "RPBE": [4.8, 6.4, 7.5], "range": [0.9, 0.7, 0.6], "range_without_RPBE": [0.9, 0.7, 0.6]}}, "backward": {"rev-vdW-DF2_zero_point_change_to_the_top_eV": -0.01, "rev-vdW-DF2_prefactor_over_the_top_at_300_°C_per_s": "2.0e+12", "log10_rate_constant_per_s": {"rev-vdW-DF2": [-2.2, 0.3, 2.1], "r²SCAN+rVV10": [-4.5, -1.6, 0.5], "optB88-vdW": [-1.7, 0.7, 2.5], "RPBE": [-2.4, 0.2, 2.0], "range": [2.8, 2.3, 2.0], "range_without_RPBE": [2.8, 2.3, 2.0]}}}, "in_rev-vdW-DF2": {"apart": {"CH3CH2C(C)(O)CHCC*": "C to 3 Ru (×2); C to 2 Ru; C to 1 Ru; O to 1 Ru", "CH3CH2C(C)O*": "C to 3 Ru; C to 1 Ru; O to 2 Ru", "CHCC*": "C to 3 Ru; C to 2 Ru (×2)"}, "along_the_path": {"before": {"eV_against_the_top_on_the_structures_mesh": -0.91, "parting_C3–C5_Å": 1.55, "bonded": "C to 3 Ru (×2); C to 2 Ru; C to 1 Ru; O to 1 Ru"}, "top": {"eV_against_the_top_on_the_structures_mesh": 0.0, "parting_C3–C5_Å": 2.24, "bonded": "C to 3 Ru (×2); C to 2 Ru; C to 1 Ru; O to 1 Ru"}, "after": {"eV_against_the_top_on_the_structures_mesh": -0.72, "parting_C3–C5_Å": 3.67, "bonded": "C to 3 Ru (×2); C to 2 Ru (×2); O to 1 Ru"}}, "at_the_top": {"bonds_to_the_slab_Å": {"C1–Ru(s)": [2.01, 2.02, 2.11], "C2–Ru(s)": [2.15, 2.28], "C3–Ru(s)": [2.0], "C6–Ru(s)": [2.01, 2.05, 2.09], "O7–Ru(s)": [1.99]}, "own_bonds_Å": {"C1–C2": 1.41, "C2–C3": 1.39, "C5–C6": 1.48, "C5–O7": 1.33, "C5–C8": 1.52, "C8–C11": 1.52}, "bader_charge_e": -1.6, "bader_charges_e": {"C1": -0.45, "C2": -0.25, "C3": -0.23, "C5": 0.65, "C6": -0.49, "O7": -1.03, "C8": 0.05, "C11": 0.02}, "work_function_eV": {"clean": 4.87, "with_it": 4.59}, "d_band_centre_of_the_bonded_atoms_when_clean_eV": -1.45, "largest_move_of_a_slab_atom_Å": 0.14, "wavenumbers_cm-1": "488i 84 104 135 177 209 245 286 307 340 362 375 415 427 479 490 572 586 594 632 747 822 852 973 992 1014 1049 1146 1172 1243 1300 1357 1368 1403 1434 1439 2888 2916 2967 2992 3019 3097", "structure_Å": "C1 0.00 0.00 -0.02; C2 1.11 0.27 0.80; C3 1.54 1.34 1.57; H4 1.81 1.46 2.62; C5 0.19 3.12 1.41; C6 -0.36 2.92 0.06; O7 1.14 4.04 1.53; C8 -0.66 2.99 2.65; H9 -1.42 3.79 2.57; H10 -0.02 3.26 3.51; C11 -1.36 1.65 2.90; H12 -1.98 1.36 2.04; H13 -2.01 1.73 3.78; H14 -0.64 0.84 3.07; Ru(s) 0.21 1.56 -1.43; Ru(s) 0.50 -1.23 -1.53; Ru(s) -1.92 -0.09 -0.63; Ru(s) 2.57 1.78 -0.09; Ru(s) 2.70 -0.89 -0.07; Ru(s) -0.09 4.26 -1.46; Ru(s) -2.24 2.66 -0.64; Ru(s) 2.20 4.49 -0.09"}}, "run_times": ["a search for a fragment's poses with the learned potential PET-MAD (94 atoms): 899 s on 16 vCPUs (Intel Xeon).", "a search for a step's saddles with the learned potential PET-MAD (94 atoms): 448 s on 16 vCPUs (AMD EPYC).", "rev-vdW-DF2 search for a saddle and its ends in our DFT code, with the learned potential PET-MAD choosing the steps (94 atoms): 1,728 s on 16 vCPUs (Intel Xeon).", "rev-vdW-DF2 relaxation of a slab in our DFT code (80 atoms): 45 s on 16 vCPUs (AMD EPYC).", "rev-vdW-DF2 single point on a slab in our DFT code, with a search for lower electronic states, 3 runs (80 to 94 atoms): 31 to 456 s each on 16 vCPUs (AMD EPYC).", "r²SCAN+rVV10 single point on a slab in our DFT code, with a search for lower electronic states, 2 runs (80 to 94 atoms): 170 to 580 s each on 16 vCPUs (AMD EPYC, Intel Xeon).", "optB88-vdW single point on a slab in our DFT code, with a search for lower electronic states, 2 runs (80 to 94 atoms): 45 to 94 s each on 16 vCPUs (AMD EPYC).", "RPBE single point on a slab in our DFT code, with a search for lower electronic states, 2 runs (80 to 94 atoms): 39 to 79 s each on 16 vCPUs (AMD EPYC).", "searches for saddles and their ends with a learned potential, and not DFT (94 atoms): 29 s on one shared H100.", "rev-vdW-DF2 force constants of an adsorbate by finite differences in our DFT code, 3 runs (94 atoms): 699 to 2,322 s each on 16 vCPUs (AMD EPYC, Intel Xeon)."]}